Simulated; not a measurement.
{"formula": "CeVO4F", "space_group": "C2/m", "property": "orbital make-up of the electronic states", "method": {"name": "r²SCAN, with Löwdin's projections of the states", "program": "our DFT code", "known_error": "In our tests on 61 crystals, our DFT code and VASP agreed within 0.05 eV on a centre and 1 point on a share nine times in ten, but another choice of orbitals often changes a share by 10 to 60% of itself, and typically moves a centre by 0.1 eV, or by 0.3 for an early metal's d and 0.7 for a metal's p."}, "notes": ["Our DFT code projects the states on free atoms' orbitals, made orthogonal by Löwdin's method, and our own script averages over energy, so counts and shares are approximate.", "A shell's centre is the mean energy of the middle 80% of its filled states, over all its element's atoms, and its marks are the means around their 10% and 90% points. Its count includes its share of the bonds, so a formally empty shell has one too.", "What a shell has below the lowest energy that is counted, as in the 2s bands of N, O and F, is left out, so its count can be short.", "Energies are from the valence-band top, and states are counted down to −12 eV. A shell may have gaps between its marks, so its centre is a mean and needn't be a level. Weight in a distant band can pull a mark far out, and the centre too.", "The shares of the highest filled and the lowest empty state are means over any states that are degenerate with them. Those within 0.3 eV can differ, since a flatter band nearby can outweigh that state.", "The rest of the states lies in shells that aren't named, such as most elements' outer s, or in no orbital, as between the atoms. Most metals' empty p shells aren't projected on, so their neighbours' counts and shares take in part of that weight.", "The d shell of Ce is wide enough to take in part of the neighbours' states, so its weight in the filled states can be too high.", "These states are calculated without spin–orbit coupling, which would split Ce 4f.", "The remaining notes are on the crystal's structure and ground state.", "The gap in r²SCAN is typically 20 to 30% too narrow, by our tests."], "values": {"filled_shells": {"Ce 5d": {"electrons_per_atom": 1.3, "centre_eV": -3.21, "lower_mark_eV": -4.1, "upper_mark_eV": -1.4}, "Ce 4f": {"electrons_per_atom": 0.8, "centre_eV": -1.84, "lower_mark_eV": -3.2, "upper_mark_eV": -0.6}, "V 3d": {"electrons_per_atom": 2.9, "centre_eV": -3.03, "lower_mark_eV": -3.9, "upper_mark_eV": -1.9}, "O 2p": {"electrons_per_atom": 4.7, "centre_eV": -2.0, "lower_mark_eV": -3.7, "upper_mark_eV": -0.5}, "F 2p": {"electrons_per_atom": 5.4, "centre_eV": -2.73, "lower_mark_eV": -3.8, "upper_mark_eV": -1.7}}, "shares_within_0.3_eV_of_the_valence_band_top_percent": {"O 2p": 93, "Ce 4f": 3, "F 2p": 1, "V 3d": 1, "the rest": 1}, "shares_within_0.3_eV_of_the_conduction_band_bottom_percent": {"Ce 4f": 95, "O 2p": 2, "V 3d": 2, "F 2p": 1, "the rest": 1}, "shares_of_the_highest_filled_state_percent": {"O 2p": 95, "F 2p": 2, "Ce 4f": 1, "the rest": 1}, "shares_of_the_lowest_empty_state_percent": {"Ce 4f": 95, "V 3d": 4}}, "structure": {"cell": {"a": 9.414, "b": 7.16, "c": 6.767, "beta": 107.69}, "sites": [["Ce", "4i", 0.2157, 0, 0.1173], ["V", "4i", 0.3496, 0, 0.7178], ["O", "4i", 0.2558, 0, 0.4637], ["O", "4i", 0.4647, 0, 0.2415], ["O", "8j", 0.2005, 0.3157, 0.1515], ["F", "4i", 0.018, 0, 0.8266]], "relaxed_in": "r²SCAN", "starting_structure": "a calculated one from the Alexandria database"}, "ground_state": {"method": "r²SCAN", "program": "our DFT code", "energy_above_hull_meV_per_atom": 0, "magnetic_order": "none"}, "run_times": {"this_property": ["Our DFT code, r²SCAN single point with density of states (14 atoms, 100 k-points, 900-point k-mesh for the density of states): 23 s on 16 vCPUs (AMD EPYC)."]}}